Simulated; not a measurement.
{"formula": "Ca2MnGaO5", "space_group": "Ima2", "property": "magnetic ground state among collinear orders", "method": {"name": "r²SCAN+U (U = 1.7 eV on Mn)", "program": "dft", "known_error": "On oxides and halides with a U in our tests, it told rightly whether a magnet has a net moment or is an antiferromagnet in 158 of 184, missed measured ordered moments by 0.3 μB on average, and gave an order to 10 of 11 that really have none. Its competing phases and elements may have used any of our builds. Put on one zero, their energies agreed within 0.13 meV per atom in nine of ten, but about one magnetic run in fifty ended in another state."}, "notes": ["The moments are spins alone, and a site's is that within a sphere whose radius is about 0.4 of its atom's shortest bond.", "The polarisation is averaged over about 0.1 eV."], "caution": "Some of these results are doubtful; see the notes after them.", "structure": {"cell": {"a": 14.937, "b": 5.555, "c": 5.318}, "sites": [["Ca", "8c", 0.1091, 0.0272, 0], ["Mn", "4a", 0, 0, 0.4882], ["Ga", "4b", 0.25, 0.5678, 0.031], ["O", "4b", 0.25, 0.6228, 0.3836], ["O", "8c", 0.0134, 0.7459, 0.2398], ["O", "8c", 0.1438, 0.0719, 0.4512]], "relaxed_in": "r²SCAN+U (U = 1.7 eV on Mn)", "starting_structure": "a calculated one from the Materials Project"}, "values": {"magnetic_order": "ferromagnetic", "kind_of_order_is_decided_in_this_method": false, "net_moment_μB_per_formula_unit": 4.0, "magnetisation_T": 0.42, "site_moments_μB": {"Mn": 3.38}, "spin_polarisation_at_fermi_level_percent": 100, "whole_band_gap_of_the_insulating_spin_eV": 3.7, "list_of_orders": [{"order": "parallel spins", "energy_meV_per_magnetic_atom": 0}, {"order": "spins opposed in none of the Mn–Mn pairs at 3.85 Å and half at 7.47 Å", "energy_meV_per_magnetic_atom": 5.8}, {"order": "spins opposed in none of the Mn–Mn pairs at 3.85 Å and all at 7.47 Å", "energy_meV_per_magnetic_atom": 15.8}, {"order": "spins opposed in half of the Mn–Mn pairs at 3.85 Å and all at 7.47 Å", "energy_meV_per_magnetic_atom": 41}, {"order": "spins opposed in all of the Mn–Mn pairs at 3.85 Å and all at 7.47 Å", "energy_meV_per_magnetic_atom": 58}]}, "ground_state": {"method": "r²SCAN+U", "program": "dft", "energy_above_hull_meV_per_atom": 0}, "notes_on_the_results": {"notes": ["By their coarse meshes of k-points, the list's energies can be several meV off.", "The pairs that O bridges at over 140° are Mn–O–Mn at 3.85 Å (168°).", "This is the lowest state found from nine collinear starts. The list's distances and energies, per Mn, are from rougher runs with fewer k-points, on the structure relaxed from parallel spins. With the two compared states relaxed and with the full k-points, the best other state of short period (spins opposed in all of the pairs at 3.85 Å and all at 7.47 Å) lies 12.6 meV per Mn higher. An order that turns over less often, as with two layers up and two down, or unevenly, as with one spin in four, lies closer to parallel spins, at +4.5 meV per Mn with the full k-points, but isn't counted as the best other state. The gap depends on the magnetic order: on the k-points of the final runs in r²SCAN+U, an order with opposed spins at +12.6 meV per Mn has a gap of about 1.3 eV, where the given order has none. The list leaves out further states, from +42 up.", "The best other state, which lay at +58 meV per Mn in the rougher runs, has relaxed into a structure that differs from the ground state's by a strain of up to 2.4% and shifts of up to 0.04 Å. A start with parallel spins that is relaxed from there reaches no clearly lower form.", "The electrons with a U may settle in several states, and this is the lowest that a search found in this cell.", "It is a half-metal, with its gap in the minority spin.", "The crystal comes out as a metal with its U, which suits insulators: a U favours moments, and an order of charges or orbitals that would open a gap can be missed."]}}